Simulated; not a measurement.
{"formula": "Cs2Pd2USe4", "space_group": "C2/m", "property": "magnetic ground state among collinear orders", "method": {"name": "r²SCAN+rVV10", "program": "dft", "known_error": "On compounds of Ce, Yb and the actinides in our tests, it told rightly whether a magnet has a net moment or is an antiferromagnet in 29 of 41, and gave moments to 30 of 43 that have no magnetic order. Its competing phases and elements may have used any of our builds. Put on one zero, their energies agreed within 0.13 meV per atom in nine of ten, but about one magnetic run in fifty ended in another state."}, "notes": ["The moments are spins alone, and a site's is that within a sphere whose radius is about 0.4 of its atom's shortest bond.", "A label such as Se1 counts that element's sites, in the structure's order.", "The values with spin–orbit coupling rest on a further run, with no atom moved and the spins started along c. All the others leave it out. A small change in an actinide's spin doesn't show that the coupling matters little.", "The polarisation is averaged over about 0.1 eV.", "A partly filled 5f shell has several states in r²SCAN, and a calculation can end in one that is up to 0.1 eV per atom above the lowest, with another gap and another ranking of the magnetic orders. In our tests, r²SCAN's volumes for metals with moments on uranium ran from 4% too small to 7% too large.", "The moments on uranium are the spins alone, without the orbital moment, which opposes the spin and is usually as large or larger. The real moments on uranium, and their order, may be quite different, and in many such metals they vanish.", "DFT can miss strong correlation in the 5f bands of uranium, so the real states at the Fermi level may be quite different.", "r²SCAN+rVV10 can give a metal moments that are too large, or that the real one lacks, and can choose the wrong order."], "caution": "Some of these results are doubtful; see the notes after them.", "structure": {"cell": {"a": 15.206, "b": 4.176, "c": 8.354, "beta": 108}, "sites": [["Cs", "4i", 0.137, 0, 0.568], ["Pd", "4i", 0.3122, 0, -0.0006], ["U", "2a", 0, 0, 0], ["Se", "4i", 0.1903, 0, 0.1665], ["Se", "4i", 0.4836, 0, 0.22]], "relaxed_in": "r²SCAN+rVV10", "starting_structure": "a calculated one from the Alexandria database"}, "values": {"magnetic_order": "ferromagnetic", "kind_of_order_is_decided_in_this_method": false, "net_moment_μB_per_formula_unit": 1.46, "magnetisation_T": 0.067, "site_moments_μB": {"Pd": -0.09, "U": 1.79, "Se1": -0.06, "Se2": -0.07}, "spin_polarisation_at_fermi_level_percent": 14, "with_spin_orbit": {"sizes_of_spin_moments_μB": {"U": 1.58}, "net_spin_moment_μB_per_formula_unit": 1.25}, "without_it_on_the_same_k_points": {"sizes_of_spin_moments_μB": {"U": 1.8}, "net_spin_moment_μB_per_formula_unit": 1.47}, "list_of_orders_from_another_structure_or_filling": [{"order": "spins opposed in all of the U–U pairs at 4.13 Å, half at 7.77 Å and half at 8.43 Å", "energy_meV_per_magnetic_atom": -50}, {"order": "spins opposed in all of the U–U pairs at 4.13 Å, half at 7.77 Å and all at 8.43 Å", "energy_meV_per_magnetic_atom": -48}, {"order": "spins opposed in all of the U–U pairs at 4.13 Å, half at 7.77 Å and none at 8.43 Å", "energy_meV_per_magnetic_atom": -48}, {"order": "spins opposed in none of the U–U pairs at 4.13 Å, all at 7.77 Å and none at 8.43 Å", "energy_meV_per_magnetic_atom": -6.3}, {"order": "parallel spins", "energy_meV_per_magnetic_atom": 0}]}, "ground_state": {"method": "r²SCAN+rVV10", "program": "dft", "energy_above_hull_meV_per_atom": 26}, "notes_on_the_results": {"notes": ["By their coarse meshes of k-points, the list's energies can be several meV off.", "The magnetic order is undecided, since an order that lay near or below parallel spins in rougher runs has no final run on this structure. The values are for the lowest that has one.", "This is the lowest state found from eight collinear starts. The list's distances and energies, per U, are from rougher runs with fewer k-points, on the structure to which parallel spins first relaxed. With the two compared states relaxed and with the full k-points, the best other state lies 24 meV per U higher. The list leaves out further states, from −5.1 up.", "Parallel spins gain 83 meV per U in another structure, to which an opposed order led. Much of that gain may come from another filling of the f orbitals, and not from the atoms' moves.", "Another order, which lay 6.3 meV per U below parallel spins in the rougher runs, has no final run on this state's structure. So their lead may be smaller.", "The list is from before parallel spins gained 83 meV per U, so its differences hold much of that gain, and aren't couplings of the spins."]}}